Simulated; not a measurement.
{"formula": "CaCmV2O6", "space_group": "Pc", "property": "relaxed structure and formation energy", "method": {"name": "r²SCAN+U (U = 1 eV on V)", "program": "dft", "known_error": "On oxides and halides with a U in our tests, it missed measured formation enthalpies by 0.03 eV per atom and volumes by 1% on average."}, "notes": ["DFT took every step of the relaxation. No distortion of lower symmetry was looked for, except any that an order of spins or orbitals brings, so the crystal may be unstable against one.", "The values with spin–orbit coupling rest on a further run, with no atom moved and the spins started along c. All the others leave it out. With Pa to Cm we haven't tested the coupling's effect on the formation energy against measurement, and it can differ much between functionals and between programs.", "The hull is built from a list of measured and predicted phases of these elements, in the same method. Most of those were relaxed by a learned potential and then loosely by DFT, which in a few left the potential's cell as it was.", "The energies of the metals with a U, and of O₂, F₂ and Cl₂, each have a shift that is fitted to measured formation enthalpies.", "The density takes Cm's mass number as 247.", "A label such as V1 counts that element's sites, in the structure's order.", "Nearly all the compounds of Cm from which the hull is built are copies of like elements' compounds, so a missing competing phase is likelier than usual.", "Curium has no stable isotope, so this crystal is radioactive.", "In our tests on oxides, the gap in r²SCAN with a U missed measured ones by 0.5 eV on average, and was about as often too wide as too narrow.", "r²SCAN+U can choose the wrong magnetic order, or give one to a crystal that really has none."], "caution": "Some of these results are doubtful; see the notes after them.", "structure": {"cell": {"a": 5.372, "b": 5.501, "c": 9.287, "beta": 124.91}, "sites": [["Ca", "2a", 0, 0.2017, 0], ["Cm", "2a", 0.4742, 0.2998, 0.4988], ["V", "2a", 0.2378, 0.2484, 0.7499], ["V", "2a", 0.7376, 0.247, 0.2485], ["O", "2a", 0.0749, 0.0421, 0.2919], ["O", "2a", 0.4029, 0.4591, 0.2061], ["O", "2a", 0.4883, 0.0434, 0.7058], ["O", "2a", 0.5781, 0.2678, 0.0099], ["O", "2a", 0.8963, 0.2285, 0.4889], ["O", "2a", 0.9916, 0.4603, 0.7937]], "relaxed_in": "r²SCAN+U (U = 1 eV on V)", "before_relaxation": {"source": "a guess, made by putting other elements into another crystal's structure, with its cell estimated from like compounds, by learned potentials and a fit to DFT's volumes", "space_group": "Pc", "cell": {"a": 5.325, "b": 5.517, "c": 9.222, "beta": 124.71}, "sites": [["Ca", "2a", 0, 0.1974, 0], ["Cm", "2a", 0.4647, 0.3082, 0.4969], ["V", "2a", 0.2335, 0.2469, 0.7487], ["V", "2a", 0.7339, 0.2463, 0.2478], ["O", "2a", 0.0798, 0.0487, 0.2964], ["O", "2a", 0.3947, 0.4578, 0.2015], ["O", "2a", 0.4835, 0.046, 0.6977], ["O", "2a", 0.5842, 0.2756, 0.0107], ["O", "2a", 0.8789, 0.2247, 0.4864], ["O", "2a", 0.9907, 0.4595, 0.7987]]}}, "values": {"formation_energy_eV_per_atom": -3.052, "energy_above_hull_meV_per_atom": 0, "band_gap_eV": 0.51, "gap_is_direct": false, "least_direct_gap_eV": 0.71, "density_g_per_cm3": 7.16, "volume_Å3_per_atom": 11.25, "magnetic_order": "ferrimagnetic", "kind_of_order_is_decided_in_this_method": true, "net_moment_μB_per_formula_unit": 4.0, "formation_energy_with_spin_orbit_eV_per_atom": -3.044, "band_gap_with_spin_orbit_eV": 0.51, "dimensions_of_bonding": 3, "is_polar": true, "nearest_neighbours_Å": {"V–O": 1.87, "Ca–O": 2.35, "Cm–O": 2.35}, "neighbours": {"Ca": "8 O at 2.35 to 2.68 Å [1 more O at 3.08 Å]", "Cm": "8 O at 2.35 to 2.70 Å [2 more O at 3.08 to 3.16 Å]", "V1": "6 O at 1.97 to 2.04 Å [VO₆ octahedron]", "V2": "6 O at 1.87 to 1.99 Å [VO₆ octahedron]", "O1 and O3": "2 V at 1.97 Å (152 to 153° apart), 1 Cm at 2.35 to 2.36 Å and 2 Ca at 2.57 to 2.68 Å", "O2 and O6": "2 V at 1.97 to 1.99 Å (153° apart), 1 Ca at 2.37 Å and 2 Cm at 2.54 to 2.70 Å", "O4 and O5": "2 V at 1.87 to 2.04 Å (154° apart), 1 Ca at 2.35 to 2.42 Å and 1 Cm at 2.35 to 2.43 Å"}, "shortest_distances_of_other_pairs_Å": {"Ca–V": 3.12, "Cm–V": 3.13, "Ca–Cm": 3.75, "V–V": 3.8}, "lowest_mixture_of_other_formulas": [{"formula": "CaVO3", "space_group": "P2_1/c", "share_of_atoms": 0.5, "formation_energy_eV_per_atom": -2.946, "structure_is_from": "the Materials Project"}, {"formula": "CmVO3", "space_group": "Pnma", "share_of_atoms": 0.5, "formation_energy_eV_per_atom": -3.137, "structure_is_by_analogy": true}], "energy_above_that_mixture_meV_per_atom": -10}, "notes_on_the_results": {"notes": ["Through its 8 O, Ca shares faces with 2 V, edges with 4 Cm and 4 V, and corners with 4 Ca, 2 Cm and 2 V. Through its 8 O, Cm shares faces with 2 V, edges with 4 Ca and 4 V, and corners with 2 Ca, 4 Cm and 2 V. Through its 6 O, each V shares faces with 1 Ca and 1 Cm, edges with 2 Ca and 2 Cm, and corners with 1 Ca, 1 Cm and 6 V (V–O–V 152 to 154°).", "The formation energy is relative to fcc Ca, antiferromagnetic distorted double hcp Cm, V's fitted energy and O₂'s fitted energy.", "Another structure of this formula, one built by analogy with a form of CaHoV₂O₆, in space group Pmn2_1, lies 3 meV per atom above the crystal, which counts as a tie, and has nearly the same volume.", "The relaxed crystal is itself among the listed phases, one built by analogy with a form of CaHoV₂O₆.", "Occupations of the d shells' natural orbitals, out of 1 for each spin, with U = 1 eV on V: V1, majority 0.93, 0.91, 0.29, 0.23, 0.19 and minority 0.24, 0.21, 0.12, 0.09 × 2; V2, majority 0.97, 0.36, 0.32, 0.28, 0.27 and minority 0.30, 0.27, 0.17, 0.16, 0.11.", "The electrons with a U may settle in several states, and this is the lowest that a search found in this cell.", "The band gap is indirect, from a point near k = (0.45, 0.5, −0.45) to the zone-boundary point k = (0.5, 0, 0). Both edges of the gap belong to the minority spin. The least direct gap within one spin lies at the zone-boundary point k = (0.5, 0, 0). Here k is in the reciprocal axes of the conventional cell."]}, "run_times": {"relaxation_and_ground_state": ["r²SCAN+U single point, 4 runs (20 atoms, spin-polarised): from 59 s (24 k-points, light settings) to 3.2 min (48 k-points) on 4 vCPUs (Intel Xeon), summing to 8.5 min.", "r²SCAN+U single point, 48 runs (spin-polarised): from 32 s (20 atoms, 90 k-points, light settings) to 2.6 min (40 atoms, 48 k-points, light settings) on 16 vCPUs, summing to 63 min.", "r²SCAN+U search for the lowest filling of the orbitals, 2 runs (20 atoms, 12 k-points, spin-polarised, light settings): 51 s to 3.3 min each on 4 vCPUs (Intel Xeon).", "r²SCAN+U relaxation, 7 runs (spin-polarised): from 5.0 min (20 atoms, 200 k-points, 2 steps) to 39 min (40 atoms, 48 k-points, 13 steps) on 16 vCPUs, summing to 1.7 h.", "r²SCAN+U single point with band energies, 4 runs (20 atoms, spin-polarised): from 85 s (60 k-points, bands at 19 k-points) to 5.2 min (192 k-points, bands at 180 k-points) on 16 vCPUs (Intel Xeon), summing to 12 min.", "r²SCAN+U+SOC single point with band energies (20 atoms, 60 k-points, bands at 19 k-points): 4.8 min on 16 vCPUs (Intel Xeon).", "Together these used 50 vCPU-hours."]}}